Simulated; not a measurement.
{"formula": "Cu3PS4", "space_group": "Pmn2_1", "property": "point defect", "of": {"defect": "Cu vacancy", "site": ["Cu", "2a", 0, 0.1514, 0]}, "method": {"name": "r²SCAN supercell at one k-point, searched from several starting structures in PBEsol, corrected for its size, and set against HSE06's band edges", "program": "VASP 6.6.1, with our DFT code for the band edges and the permittivity, and pydefect 0.10.1 for the correction", "known_error": "This sort of defect wasn't checked systematically, but donors' levels deeper than 0.1 eV were 0.4 eV from measured ones on average, and anion vacancies' 0.6 eV; formation energies were 0.5 eV off for Schottky and Frenkel pairs, nearly all in halides, and a like calculation of neutral oxygen vacancies was 0.8 eV off."}, "notes": ["The remaining notes are on the crystal's structure and ground state.", "r²SCAN puts Cu's and Ag's filled d levels too high, so such a compound's gap is typically 0.6 to 1.1 eV too narrow, and can close."], "values": {"host_band_gap_eV": 2.24, "stable_charges": [0, -1], "transition_levels": [{"charges": "0/-1", "above_valence_band_eV": 0.11, "below_conduction_band_eV": 2.13, "kind": "shallow acceptor"}], "formation_energy_with_fermi_level_at_valence_band_top_eV": {"0": 0.35, "-1": 0.46}, "formation_energy_with_fermi_level_in_mid_gap_eV": -0.66, "growth_for_these_energies": {"favours_the_defect": "most", "chemical_potentials_from_elements_at_0_K_eV": {"Cu": -0.7}, "in_equilibrium_with": ["solid Cu₂PS₄ from Alexandria"]}, "opposite_growth": {"chemical_potentials_from_elements_at_0_K_eV": {"Cu": -0.01}, "in_equilibrium_with": ["solid Cu₃S₂ (structure by analogy)", "solid Cu₂P from Alexandria"], "adds_to_formation_energy_eV": 0.69}}, "structure": {"cell": {"a": 7.22, "b": 6.291, "c": 6.038}, "sites": [["Cu", "2a", 0, 0.1514, 0], ["Cu", "4b", 0.2471, 0.3248, 0.4924], ["P", "2a", 0, 0.8256, 0.5027], ["S", "2a", 0, 0.1355, 0.6231], ["S", "2a", 0, 0.8213, 0.158], ["S", "4b", 0.2372, 0.668, 0.6183]], "relaxed_in": "r²SCAN", "starting_structure": "a measured one from the Crystallography Open Database"}, "ground_state": {"method": "r²SCAN", "program": "our DFT code", "energy_above_hull_meV_per_atom": 0, "magnetic_order": "none"}, "notes_on_the_results": {"notes": ["Charges from +1 to −1 were calculated, in a supercell of 64 atoms whose images lie 11.3 Å apart. There, at one mean-value k-point, away from Γ, VASP relaxed seven defect structures with PBEsol, and then, with r²SCAN, the best at each charge that the defect held. A relaxation stops, often at its first step in the second functional, once it is predicted to gain under 4 meV more in the first or 8 meV in the second, and that gain is counted. One that runs out of steps may have up to 50 meV left. The size correction (after Kumagai and Oba) uses a static permittivity of 9.6 to 10.2 by axis. Of two sites it is on the one that is lowest at a charge of −1, by 0.06 eV in PBEsol. Its other charges were started only there, and on another site its levels may differ.", "Aligned by the mean electrostatic potential, HSE06's valence-band top lies 0.69 eV below r²SCAN's, and its conduction-band bottom 0.15 eV above r²SCAN's, whose gap is 1.40 eV with the supercell's settings. Unless it is said below, a deep level stays put while those edges move, so its depth changes by that edge's shift.", "The level (0/−1) is shallow: no deeper state of its hole was found by a search that began in PBEsol, and a hydrogen-like model with a calculated band mass of 0.78 free-electron masses binds it by roughly 0.11 eV.", "At a charge of −1, its 4 nearest S (at first 2.28 to 2.32 Å away) move about 0.05 Å inwards.", "With the Fermi level less than 1.78 eV below the conduction-band bottom its energy is below zero, so it would form until it had pushed the Fermi level back."]}, "run_times": {"this_property": ["Our DFT code, r²SCAN single point (16 atoms, 36 k-points): 8 s on 4 vCPUs (AMD EPYC).", "Our DFT code, HSE06 single point with band energies (16 atoms, 54 k-points, bands at 3 k-points): 85 s on 16 vCPUs (AMD EPYC).", "Our DFT code, r²SCAN single point with band energies (16 atoms, 64 k-points, bands at 4 k-points): 13 s on 4 vCPUs (AMD EPYC).", "Our DFT code, r²SCAN DFPT Γ-point phonons, permittivity and Born charges with their ground state (16 atoms, 96 k-points, further k-points of its own for the field's response): 80 s on 16 vCPUs (AMD EPYC).", "pydefect, finite-size charge corrections, 6 runs: 2 s each on 4 vCPUs (Intel Xeon), summing to 12 s.", "Its runs, timed or not, include those on the perfect crystal, and any on an element, but not those behind its hull of competing phases."]}}